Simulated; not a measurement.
{"formula": "Ca4MgN", "space_group": "Cmcm", "property": "one free layer's structure and bands, and the energy to peel it off the crystal", "method": {"name": "r²SCAN+rVV10", "program": "dft", "known_error": "Layers with moments or a Hubbard U are all but untested against measurement, and in our tests of r²SCAN+rVV10 on others its exfoliation energies lay within the wide scatter of measurements for three crystals and 35% under the one measurement for a fourth, and of gapless layers only graphene has been compared, whose work function it put 0.3 eV too low."}, "notes": ["Energies are for each Å² that the layer has in the crystal.", "The layer's values leave out spin–orbit coupling.", "The free layer keeps the order of spins that it has within the crystal, and no other was tried.", "r²SCAN can give a metal moments that the real one lacks, so the layer's may be false, and so may the bands that it has with them.", "The layer was relaxed with about 14 Å of vacuum between its images, keeping its symmetry, and wasn't tested for distortions or unstable vibrations. Its cell is converged to about 0.3% by its stress, with any steps made between relaxations in fixed cells.", "The space group and the ground state are the bulk crystal's, as are the sizes of the errors in the later notes, though their warnings about the method hold for the layer too.", "The remaining notes are on the crystal's structure and ground state.", "r²SCAN+rVV10 can give a metal moments that are too large, or that the real one lacks, and can choose the wrong order."], "caution": "Some of these results are doubtful; see the notes after them.", "structure": {"free_layer": {"layer_group_in_its_standard_setting": "pmma", "cell": {"a": 4.794, "b": 7.359, "gamma": 90.0}, "columns": ["element", "x", "y", "height_Å", "moment_within_its_sphere_μB"], "atoms": [["Ca", 0.0, 0.5188, -3.422, 0.0], ["Ca", 0.0, 0.9812, -3.422, 0.0], ["Ca", 0.5, 0.75, -1.609, 0.0], ["Ca", 0.0, 0.0, 0.0, 0.0], ["Ca", 0.0, 0.5, 0.0, 0.0], ["Ca", 0.5, 0.25, 1.609, 0.0], ["Ca", 0.0, 0.0188, 3.422, 0.0], ["Ca", 0.0, 0.4812, 3.422, 0.0], ["Mg", 0.5, 0.25, -1.932, -0.13], ["Mg", 0.5, 0.75, 1.932, -0.13], ["N", 0.0, 0.75, -1.858, 0.0], ["N", 0.0, 0.25, 1.858, 0.0]], "relaxed_in": "r²SCAN+rVV10"}, "bulk_crystal": {"cell": {"a": 5.062, "b": 18.574, "c": 7.185}, "sites": [["Ca", "4a", 0, 0, 0], ["Ca", "4c", 0, 0.4142, 0.25], ["Ca", "8f", 0, 0.1808, 0.5188], ["Mg", "4c", 0, 0.6141, 0.25], ["N", "4c", 0, 0.907, 0.25]], "relaxed_in": "r²SCAN+rVV10", "starting_structure": "a calculated one from the Alexandria database"}}, "values": {"exfoliation_energy_meV_per_Å2": 60.0, "exfoliation_energy_meV_per_atom": 182, "exfoliation_energy_from_a_better_stacking_meV_per_Å2": 64.6, "layer_band_gap_eV": 0.0, "layer_states_at_fermi_level_per_eV_per_atom": 0.47, "layer_work_function_eV": 3.01, "layer_magnetic_order": "ferromagnetic", "layer_net_moment_μB_per_formula_unit": 0.14, "layer_thickness_between_outermost_nuclei_Å": 6.84, "layer_strain_when_freed_percent": {"least": -5.3, "greatest": 2.4}, "layer_spacing_in_the_crystal_Å": 9.29, "shortest_contact_between_layers_Å": 3.62}, "ground_state": {"method": "r²SCAN+rVV10", "program": "dft", "energy_above_hull_meV_per_atom": 37, "magnetic_order": "ferromagnetic", "kind_of_order_is_decided_in_this_method": false}, "notes_on_the_results": {"notes": ["By an estimate from runs of rigid layers, the crystal would gain 4.6 meV/Å² by sliding its layers to another stacking.", "The shortest contact between the crystal's layers is Ca–Ca, which may be partly a chemical bond, unlike those in the van der Waals crystals of our tests.", "The remaining notes are on the crystal's structure and ground state.", "The magnetic order is undecided, since no order with opposed spins was tried."]}, "run_times": {"this_property": ["r²SCAN+rVV10 single point, 49 runs (12 atoms, spin-polarised): from 35 s (88 k-points, cell with vacuum) to 4.5 min (616 k-points) on 16 vCPUs (AMD EPYC), summing to 2.3 h.", "r²SCAN+rVV10 relaxation in a fixed cell, 6 runs (12 atoms, 88 k-points, spin-polarised, cell with vacuum): from 38 s (4 steps) to 69 s (6 steps) on 16 vCPUs (AMD EPYC), summing to 4.9 min.", "r²SCAN+rVV10 single point with band energies (12 atoms, 96 k-points, bands at 84 k-points, spin-polarised, cell with vacuum): 81 s on 16 vCPUs (AMD EPYC).", "Together these used 39 vCPU-hours."]}}